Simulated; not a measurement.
{"formula": "Ba7PtAu3", "space_group": "Cm", "property": "plasma frequency and Fermi velocity", "method": {"name": "r²SCAN", "program": "The DFT code and BoltzTraP2 26.3.1", "known_error": "In our tests on 28 metals, its plasma frequencies missed the measured ones by 13% in the median and were mostly too high, most of all in the magnets Fe and FeSn, at 1.7 and 2.6 times the measured."}, "notes": ["BoltzTraP2 interpolated the bands from 358 irreducible k-points. The sums over the Fermi surface are at 300 K, without spin–orbit coupling. The plasma frequency is Drude's, unscreened. All electrons are taken to have one mean free path λ, which isn't calculated. Correlations that make electrons heavier are left out."], "values": {"plasma_frequency_eV": 1.58, "rms_fermi_velocity_1e5_m_per_s": 2.3, "resistivity_times_mean_free_path_1e-16_ohm_m2": 48.2, "lowest_plasma_frequency_eV": 1.48, "highest_plasma_frequency_eV": 1.67, "resistivity_times_mean_free_path_along_best_axis_1e-16_ohm_m2": 46.3, "resistivity_times_mean_free_path_along_worst_axis_1e-16_ohm_m2": 51.9}, "structure": {"cell": {"a": 9.963, "b": 12.283, "c": 8.081, "beta": 114.29}, "sites": [["Ba", "2a", 0, 0, 0], ["Ba", "2a", 0.1792, 0, 0.6164], ["Ba", "2a", 0.5094, 0, 0.1476], ["Ba", "4b", 0.0984, 0.3379, 0.6715], ["Ba", "4b", 0.2693, 0.2543, 0.2305], ["Pt", "2a", 0.3352, 0, 0.3703], ["Au", "2a", 0.8173, 0, 0.5268], ["Au", "4b", 0.4163, 0.2271, 0.9279]], "relaxed_in": "r²SCAN", "starting_structure": "a calculated one from the Alexandria database"}, "ground_state": {"method": "r²SCAN", "program": "dft", "energy_above_hull_meV_per_atom": 66, "magnetic_order": "none"}, "notes_on_the_results": {"notes": ["The plasma frequency is 1.67 eV along b, 1.59 at 17° from the normal to the bc plane and 1.48 at 17° from c, with a root mean square of 1.58. On their own k-mesh, these sums have 0.74 states per eV and atom at the Fermi level.", "The resistivity times λ is 46.3 × 10⁻¹⁶ Ω m² at 18° from the normal to the bc plane, 46.9 along b and 51.9 at 18° from c, with a harmonic mean of 48.2."]}, "run_times": {"this_property": ["r²SCAN single point with band energies, 5 runs (11 atoms, 96 k-points): from 20 s (bands at 54 k-points) to 2.0 min (bands at 320 k-points) on 16 vCPUs, summing to 4.5 min.", "BoltzTraP2, band interpolation and Boltzmann transport, 3 runs (11 atoms, 7 bands): from 3 s (54 irreducible k-points) to 4 s (358 irreducible k-points) on 4 vCPUs (AMD EPYC), summing to 11 s.", "Together these used 72 vCPU-minutes."]}}